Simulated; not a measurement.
{"formula": "MgNiPdZn", "space_group": "F-43m", "property": "plasma frequency and Fermi velocity", "method": {"name": "r²SCAN", "program": "The DFT code and BoltzTraP2 26.3.1", "known_error": "In our tests on 28 metals, its plasma frequencies missed the measured ones by 13% in the median and were mostly too high, most of all in the magnets Fe and FeSn, at 1.7 and 2.6 times the measured."}, "notes": ["BoltzTraP2 interpolated the bands from 145 irreducible k-points. The sums over the Fermi surface are at 300 K, without spin–orbit coupling. The plasma frequency is Drude's, unscreened. All electrons are taken to have one mean free path λ, which isn't calculated. Correlations that make electrons heavier are left out.", "These are the figures of the magnetic order that is given, and can change much with that order."], "caution": "The crystal's structure or ground state is in some doubt; see the notes after the results.", "values": {"plasma_frequency_eV": 6.52, "rms_fermi_velocity_1e5_m_per_s": 6.93, "resistivity_times_mean_free_path_1e-16_ohm_m2": 9.36, "spin_polarisation_of_current_percent": 31}, "structure": {"cell": {"a": 6.019}, "sites": [["Mg", "4a", 0, 0, 0], ["Ni", "4c", 0.25, 0.25, 0.25], ["Pd", "4d", 0.75, 0.75, 0.75], ["Zn", "4b", 0.5, 0.5, 0.5]], "relaxed_in": "r²SCAN", "starting_structure": "a calculated one from the Open Quantum Materials Database"}, "ground_state": {"method": "r²SCAN", "program": "dft", "energy_above_hull_meV_per_atom": 101, "magnetic_order": "ferromagnetic", "kind_of_order_is_decided_in_this_method": false}, "notes_on_the_results": {"notes": ["The mean plasma frequency is 5.28 eV for the majority spin and 3.83 eV for the minority spin, which add in squares. In these sums the two spins have 0.21 and 0.25 states per eV and atom, with root-mean-square velocities of 8.35 and 5.49 × 10⁵ m/s. With one relaxation time, the current's spin polarisation is 31%, in favour of the majority spin.", "The remaining notes are on the crystal's structure and ground state.", "The magnetic order is undecided, since the lowest states are too close to rank with confidence. DFT often gives a metal weak moments that the real one lacks, so this one's may not be real."]}, "run_times": {"this_property": ["r²SCAN single point with band energies, 3 runs (4 atoms, 16×16×16 k-mesh, spin-polarised): from 29 s (bands at 145 k-points) to 63 s (bands at 320 k-points) on 4 vCPUs (Intel Xeon), summing to 2.1 min.", "BoltzTraP2, band interpolation and Boltzmann transport, 2 runs (4 atoms, 6 bands): 18 s (56 irreducible k-points) and 20 s (145 irreducible k-points) on 4 vCPUs (AMD EPYC).", "Together these used 11 vCPU-minutes."]}}